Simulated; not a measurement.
{"formula": "Mn3Ni20P6", "space_group": "Fm-3m", "property": "magnetocrystalline anisotropy and orbital moments", "method": {"name": "r²SCAN with spin–orbit coupling, by second variation with a local stand-in for r²SCAN's exchange–correlation kernel in the spins' response", "program": "dft", "known_error": "We haven't tested its orbital moments against measurements."}, "notes": ["Orbital moments are means over a site's atoms, within atomic spheres, in second variation, and positive where parallel to the atom's spin.", "The finest k-mesh has 125 points, with 180 empty bands and a smearing of 0.1 eV.", "An element's sites are numbered as they come in the structure.", "The remaining notes are on the crystal's structure and ground state.", "r²SCAN can give a metal moments that are too large, or that the real one lacks, and can choose the wrong order."], "structure": {"cell": {"a": 10.956}, "sites": [["Mn", "4a", 0, 0, 0], ["Mn", "8c", 0.25, 0.25, 0.25], ["Ni", "32f", 0.3828, 0.3828, 0.3828], ["Ni", "48h", 0, 0.1745, 0.1745], ["P", "24e", 0.2644, 0, 0]], "relaxed_in": "r²SCAN", "starting_structure": "a calculated one from the Materials Project"}, "values": {"anisotropy_constant_MJ_per_m3": null, "spin_magnetisation_T": 0.52, "orbital_moments_μB": {"spins along a": {"Mn1": 0.01, "Mn2": 0.007, "Ni2": 0.007}}}, "ground_state": {"method": "r²SCAN", "program": "dft", "energy_above_hull_meV_per_atom": 0, "magnetic_order": "ferromagnetic"}, "notes_on_the_results": {"notes": ["Spin–orbit coupling is added to the collinear state by second variation. In r²SCAN the spin moments within atomic spheres are Mn1 4.00, Mn2 4.12, Ni1 0.10, Ni2 0.13 μB.", "The crystal and its order are cubic, so to second order in the coupling no direction is favoured. The fourth-order constant that is left isn't calculated. In a metal it is usually some hundredths of a MJ/m³, but can be much more where an atom has a large orbital moment."]}, "run_times": {"this_property": ["r²SCAN single point with force-theorem magnetic anisotropy (29 atoms, 5×5×5 k-mesh, spin-polarised): 74 s on 16 vCPUs (AMD EPYC)."]}}